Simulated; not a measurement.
{"series": "Trapped holes in amorphous In–Zn oxide (In:Zn = 1:1)", "what_changes": "the site", "about": "These values are gathered from the members' own records, and the series may have further members that aren't given here. A pair of members is compared in the methods that have both. The methods disagree on it if two put it in opposite orders, each by more than any stated margin, and it's otherwise too close to tell if one is within that margin. Signs are counted likewise. A percentage is null where the mean size is within the margin. Agreement between methods doesn't show that they're right.", "quantities": [{"quantity": "the level (+2/0) from the conduction edge, in eV", "methods_and_checks": ["Plane-wave PAW DFT in our DFT code, in periodic amorphous cells of about 72 metal atoms that a learned potential quenched and r²SCAN relaxed. r²SCAN found the structures, and the hybrids are single points there. DD-PBE0 has 1/ε∞ of exact exchange, and HISS is a double range-separated hybrid. Each site is an O that was chosen for having the largest share of its cell's highest filled level in r²SCAN. \"HSE06, relaxed\" is no single point, but has each structure converged again in HSE06. At each charge DFT relaxed starting structures about the site. Where a first round of those gave a form of the wanted sort, with an even number of electrons, a learned potential proposed more. The lowest form of that sort was taken, which needn't be the lowest in the cell. Where hops were searched, it then settled, step by step, into any lower minimum that it reaches with its charge kept, either over less than 0.2 eV or, if that minimum is no hop away, by a way no higher than its lowest hop. The film wasn't annealed about it. No atom comes or goes, and charge 0 is the perfect film. At +2 two O are bonded, as a peroxide. The first starts lay within about 3.5 Å of the chosen O, and were followed wherever they relaxed to. At +1 one hole is trapped, within 4.2 Å of the chosen O, and may lie on other atoms. A single hole counts as trapped if two atoms have at least 0.45 of its spin in r²SCAN, by Hirshfeld's moments. r²SCAN tends to spread a hole, and to distort the film too little about it. It may find none where a hybrid would, and the hybrids' single points may bind one too weakly. That, or a missed form, would make the correlation energy U too low. So a hole was also relaxed in HSE06 directly, with the metals pushed back from one O near the defect, and the spin set there. It began from r²SCAN's lowest minimum, or from the form with no hole, and r²SCAN's starts may include its result. In \"HSE06, relaxed\", levels and comparisons between sites take the lower of the two forms, unless that hole went over 4.2 Å away. Where it's over 0.1 eV the lower, those comparisons leave out the other methods' values that involve this charge, as a film's means always do. They leave out those values in every method where HSE06's hole didn't stay at the defect, and r²SCAN's lies over 0.2 eV above one that spread or went elsewhere. A formation energy has the Fermi level at the same method's conduction edge and has Kumagai and Oba's correction for a charge's images. A level (q/q′) is the Fermi level at which those charges' lowest forms tie. Unless they say otherwise, levels are counted from the same method's conduction edge in the perfect cell, with its atoms at rest, so a positive one is in the band. The valence edge is that cell's highest filled level, and a level under it means that the holes would rather be in the band. Two charges' forms may lie at different places, and what is calculated from both then includes the energy of that move. A site that has no such form, as one that traps nothing, has no value. At 30 sites of ten such defects in three compositions, r²SCAN's search was repeated with up to twice the starts and other random shakes. Of their 55 forms, 51 kept their energy within 0.05 eV. The other four differed by 0.3 to 0.5 eV (20 to 35% of r²SCAN's mean gap), two each way, so a search can miss a lower form. In cells four times as large, relaxed again in r²SCAN at the lower cutoff and with no new search, 55 formation energies moved by 0.13 eV, and 39 levels by 0.12 (root mean squares; both about 9% of that gap). Those of charged added O, of two holes and of two trapped electrons moved by up to 0.5. One lone hole spread further there. At the same structures, 16 r²SCAN levels differed in VASP by 0.04 eV, and 47 formation energies by 0.08 (root mean squares; 3 and 6% of that gap). From each method's conduction edge, 27 two-electron levels of added O, and of N, F or Cl in an O's place, lay on average 0.60 eV higher in r²SCAN than in the RPA with G₀W₀'s edge, and 0.42 higher in HSE06 (20 and 14% of G₀W₀'s gap). DD-PBE0's and HISS's differed from the RPA's by 2 and 4% of it (root mean squares). No energy or level of this defect in an amorphous film was compared with a measurement, so those and their trends with composition are unchecked. We found no sound measured energy of a peroxide of In, Ga or Zn. In crystals, the enthalpies of making Li₂O₂, SrO₂ and BaO₂ from their metals' oxides and O₂ were compared with measured ones, at 298 K and with r²SCAN's harmonic modes. HSE06's were too high by 0.29 eV for each added O (a root mean square; 49% of their size), which misses our bar of 0.2 eV, DD-PBE0's by 49%, HISS's by 41% and r²SCAN's by 27%. HSE06's changes between metals were off by 17% of the measured changes, within our bar of 50%. In crystalline β-Ga₂O₃ a spin resonance is put down to a hole that traps itself on one O, though that is disputed. r²SCAN's search found none there, which is a miss. HSE06's direct relaxation was added after that, and so doesn't count, but traps one, with its level 0.14 eV (3% of the gap) over the valence edge. HSE06's gap of amorphous InGaZnO₄ is 21% under measured ones, and DD-PBE0's and HISS's are 8 to 9% over."], "members": [{"member": "cell 1, site 129", "r²SCAN": -0.9, "HSE06": -1.0, "DD-PBE0": -1.3, "HISS": -1.44, "HSE06, relaxed": -1.04}, {"member": "cell 2, site 122", "r²SCAN": -1.33, "HSE06": -1.47, "DD-PBE0": -1.77, "HISS": -1.83}, {"member": "cell 3, site 114", "r²SCAN": -0.8, "HSE06": -0.91, "DD-PBE0": -1.2, "HISS": -1.28, "HSE06, relaxed": -0.93}, {"member": "cell 4, site 118", "note": "Its defect led to a lower form of the cell.", "r²SCAN": -1.23, "HSE06": -1.42, "DD-PBE0": -1.72, "HISS": -1.95, "HSE06, relaxed": -1.44}, {"member": "cell 5, site 112", "r²SCAN": -1.27, "HSE06": -1.46, "DD-PBE0": -1.76, "HISS": -1.97, "HSE06, relaxed": -1.49}, {"member": "cell 6, site 129", "r²SCAN": -1.07, "HSE06": -1.23, "DD-PBE0": -1.53, "HISS": -1.72, "HSE06, relaxed": -1.26}, {"member": "cell 7, site 145", "r²SCAN": -0.79, "HSE06": -0.91, "DD-PBE0": -1.2, "HISS": -1.29, "HSE06, relaxed": -0.91}], "agreement": {"margin": 0.05, "all methods": {"on_each_member's_sign": {"agree": 7, "disagree": 0}, "on_each_pair's_order": {"agree": 17, "disagree": 2, "too_close_to_tell": 2}}, "HSE06 against r²SCAN": {"on_each_member's_sign": {"agree": 7, "disagree": 0}, "on_each_pair's_order": {"agree": 17, "disagree": 0, "too_close_to_tell": 4}, "mean_difference": -0.144, "mean_absolute_difference_as_percent_of_the_mean_size": 13.7, "mean_absolute_difference_in_changes_between_members_as_percent_of_their_mean_size": 16.3}, "DD-PBE0 against r²SCAN": {"on_each_member's_sign": {"agree": 7, "disagree": 0}, "on_each_pair's_order": {"agree": 17, "disagree": 0, "too_close_to_tell": 4}, "mean_difference": -0.441, "mean_absolute_difference_as_percent_of_the_mean_size": 41.8, "mean_absolute_difference_in_changes_between_members_as_percent_of_their_mean_size": 17.3}, "HISS against r²SCAN": {"on_each_member's_sign": {"agree": 7, "disagree": 0}, "on_each_pair's_order": {"agree": 17, "disagree": 2, "too_close_to_tell": 2}, "mean_difference": -0.584, "mean_absolute_difference_as_percent_of_the_mean_size": 55.3, "mean_absolute_difference_in_changes_between_members_as_percent_of_their_mean_size": 43.9}, "HSE06, relaxed against r²SCAN": {"on_each_member's_sign": {"agree": 6, "disagree": 0}, "on_each_pair's_order": {"agree": 13, "disagree": 0, "too_close_to_tell": 2}, "mean_difference": -0.168, "mean_absolute_difference_as_percent_of_the_mean_size": 16.7, "mean_absolute_difference_in_changes_between_members_as_percent_of_their_mean_size": 20.5}}}, {"quantity": "the level (+2/+1) from the conduction edge, in eV", "methods_and_checks": ["Plane-wave PAW DFT in our DFT code, in periodic amorphous cells of about 72 metal atoms that a learned potential quenched and r²SCAN relaxed. r²SCAN found the structures, and the hybrids are single points there. DD-PBE0 has 1/ε∞ of exact exchange, and HISS is a double range-separated hybrid. Each site is an O that was chosen for having the largest share of its cell's highest filled level in r²SCAN. \"HSE06, relaxed\" is no single point, but has each structure converged again in HSE06. At each charge DFT relaxed starting structures about the site. Where a first round of those gave a form of the wanted sort, with an even number of electrons, a learned potential proposed more. The lowest form of that sort was taken, which needn't be the lowest in the cell. Where hops were searched, it then settled, step by step, into any lower minimum that it reaches with its charge kept, either over less than 0.2 eV or, if that minimum is no hop away, by a way no higher than its lowest hop. The film wasn't annealed about it. No atom comes or goes, and charge 0 is the perfect film. At +2 two O are bonded, as a peroxide. The first starts lay within about 3.5 Å of the chosen O, and were followed wherever they relaxed to. At +1 one hole is trapped, within 4.2 Å of the chosen O, and may lie on other atoms. A single hole counts as trapped if two atoms have at least 0.45 of its spin in r²SCAN, by Hirshfeld's moments. r²SCAN tends to spread a hole, and to distort the film too little about it. It may find none where a hybrid would, and the hybrids' single points may bind one too weakly. That, or a missed form, would make the correlation energy U too low. So a hole was also relaxed in HSE06 directly, with the metals pushed back from one O near the defect, and the spin set there. It began from r²SCAN's lowest minimum, or from the form with no hole, and r²SCAN's starts may include its result. In \"HSE06, relaxed\", levels and comparisons between sites take the lower of the two forms, unless that hole went over 4.2 Å away. Where it's over 0.1 eV the lower, those comparisons leave out the other methods' values that involve this charge, as a film's means always do. They leave out those values in every method where HSE06's hole didn't stay at the defect, and r²SCAN's lies over 0.2 eV above one that spread or went elsewhere. A formation energy has the Fermi level at the same method's conduction edge and has Kumagai and Oba's correction for a charge's images. A level (q/q′) is the Fermi level at which those charges' lowest forms tie. Unless they say otherwise, levels are counted from the same method's conduction edge in the perfect cell, with its atoms at rest, so a positive one is in the band. The valence edge is that cell's highest filled level, and a level under it means that the holes would rather be in the band. Two charges' forms may lie at different places, and what is calculated from both then includes the energy of that move. A site that has no such form, as one that traps nothing, has no value. At 30 sites of ten such defects in three compositions, r²SCAN's search was repeated with up to twice the starts and other random shakes. Of their 55 forms, 51 kept their energy within 0.05 eV. The other four differed by 0.3 to 0.5 eV (20 to 35% of r²SCAN's mean gap), two each way, so a search can miss a lower form. In cells four times as large, relaxed again in r²SCAN at the lower cutoff and with no new search, 55 formation energies moved by 0.13 eV, and 39 levels by 0.12 (root mean squares; both about 9% of that gap). Those of charged added O, of two holes and of two trapped electrons moved by up to 0.5. One lone hole spread further there. At the same structures, 16 r²SCAN levels differed in VASP by 0.04 eV, and 47 formation energies by 0.08 (root mean squares; 3 and 6% of that gap). From each method's conduction edge, 27 two-electron levels of added O, and of N, F or Cl in an O's place, lay on average 0.60 eV higher in r²SCAN than in the RPA with G₀W₀'s edge, and 0.42 higher in HSE06 (20 and 14% of G₀W₀'s gap). DD-PBE0's and HISS's differed from the RPA's by 2 and 4% of it (root mean squares). No energy or level of this defect in an amorphous film was compared with a measurement, so those and their trends with composition are unchecked. We found no sound measured energy of a peroxide of In, Ga or Zn. In crystals, the enthalpies of making Li₂O₂, SrO₂ and BaO₂ from their metals' oxides and O₂ were compared with measured ones, at 298 K and with r²SCAN's harmonic modes. HSE06's were too high by 0.29 eV for each added O (a root mean square; 49% of their size), which misses our bar of 0.2 eV, DD-PBE0's by 49%, HISS's by 41% and r²SCAN's by 27%. HSE06's changes between metals were off by 17% of the measured changes, within our bar of 50%. In crystalline β-Ga₂O₃ a spin resonance is put down to a hole that traps itself on one O, though that is disputed. r²SCAN's search found none there, which is a miss. HSE06's direct relaxation was added after that, and so doesn't count, but traps one, with its level 0.14 eV (3% of the gap) over the valence edge. HSE06's gap of amorphous InGaZnO₄ is 21% under measured ones, and DD-PBE0's and HISS's are 8 to 9% over."], "members": [{"member": "cell 1, site 129", "r²SCAN": -0.58, "HSE06": -0.38, "DD-PBE0": -0.67, "HISS": -0.82, "HSE06, relaxed": -0.52}, {"member": "cell 3, site 114", "note": "Its charges' forms lie 4.0 Å apart.", "HSE06, relaxed": -0.39}, {"member": "cell 5, site 112", "note": "Its charges' forms lie 3.3 Å apart.", "HSE06, relaxed": -1.34}, {"member": "cell 6, site 129", "note": "Its charges' forms lie 2.9 Å apart.", "r²SCAN": -1.17, "HSE06": -0.81, "DD-PBE0": -1.09, "HISS": -1.15, "HSE06, relaxed": -0.93}, {"member": "cell 7, site 145", "HSE06, relaxed": -0.34}], "agreement": {"margin": 0.05, "all methods": {"on_each_member's_sign": {"agree": 2, "disagree": 0}, "on_each_pair's_order": {"agree": 1, "disagree": 0}}, "r²SCAN against HSE06, relaxed": {"on_each_member's_sign": {"agree": 2, "disagree": 0}, "on_each_pair's_order": {"agree": 1, "disagree": 0}, "mean_difference": -0.15, "mean_absolute_difference_as_percent_of_the_mean_size": 20.7, "mean_absolute_difference_in_changes_between_members_as_percent_of_their_mean_size": 43.9}, "HSE06 against HSE06, relaxed": {"on_each_member's_sign": {"agree": 2, "disagree": 0}, "on_each_pair's_order": {"agree": 1, "disagree": 0}, "mean_difference": 0.13, "mean_absolute_difference_as_percent_of_the_mean_size": 17.9, "mean_absolute_difference_in_changes_between_members_as_percent_of_their_mean_size": 4.9}, "DD-PBE0 against HSE06, relaxed": {"on_each_member's_sign": {"agree": 2, "disagree": 0}, "on_each_pair's_order": {"agree": 1, "disagree": 0}, "mean_difference": -0.155, "mean_absolute_difference_as_percent_of_the_mean_size": 21.4, "mean_absolute_difference_in_changes_between_members_as_percent_of_their_mean_size": 2.4}, "HISS against HSE06, relaxed": {"on_each_member's_sign": {"agree": 2, "disagree": 0}, "on_each_pair's_order": {"agree": 1, "disagree": 0}, "mean_difference": -0.26, "mean_absolute_difference_as_percent_of_the_mean_size": 35.9, "mean_absolute_difference_in_changes_between_members_as_percent_of_their_mean_size": 19.5}}}, {"quantity": "the level (+1/0) from the conduction edge, in eV", "methods_and_checks": ["Plane-wave PAW DFT in our DFT code, in periodic amorphous cells of about 72 metal atoms that a learned potential quenched and r²SCAN relaxed. r²SCAN found the structures, and the hybrids are single points there. DD-PBE0 has 1/ε∞ of exact exchange, and HISS is a double range-separated hybrid. Each site is an O that was chosen for having the largest share of its cell's highest filled level in r²SCAN. \"HSE06, relaxed\" is no single point, but has each structure converged again in HSE06. At each charge DFT relaxed starting structures about the site. Where a first round of those gave a form of the wanted sort, with an even number of electrons, a learned potential proposed more. The lowest form of that sort was taken, which needn't be the lowest in the cell. Where hops were searched, it then settled, step by step, into any lower minimum that it reaches with its charge kept, either over less than 0.2 eV or, if that minimum is no hop away, by a way no higher than its lowest hop. The film wasn't annealed about it. No atom comes or goes, and charge 0 is the perfect film. At +2 two O are bonded, as a peroxide. The first starts lay within about 3.5 Å of the chosen O, and were followed wherever they relaxed to. At +1 one hole is trapped, within 4.2 Å of the chosen O, and may lie on other atoms. A single hole counts as trapped if two atoms have at least 0.45 of its spin in r²SCAN, by Hirshfeld's moments. r²SCAN tends to spread a hole, and to distort the film too little about it. It may find none where a hybrid would, and the hybrids' single points may bind one too weakly. That, or a missed form, would make the correlation energy U too low. So a hole was also relaxed in HSE06 directly, with the metals pushed back from one O near the defect, and the spin set there. It began from r²SCAN's lowest minimum, or from the form with no hole, and r²SCAN's starts may include its result. In \"HSE06, relaxed\", levels and comparisons between sites take the lower of the two forms, unless that hole went over 4.2 Å away. Where it's over 0.1 eV the lower, those comparisons leave out the other methods' values that involve this charge, as a film's means always do. They leave out those values in every method where HSE06's hole didn't stay at the defect, and r²SCAN's lies over 0.2 eV above one that spread or went elsewhere. A formation energy has the Fermi level at the same method's conduction edge and has Kumagai and Oba's correction for a charge's images. A level (q/q′) is the Fermi level at which those charges' lowest forms tie. Unless they say otherwise, levels are counted from the same method's conduction edge in the perfect cell, with its atoms at rest, so a positive one is in the band. The valence edge is that cell's highest filled level, and a level under it means that the holes would rather be in the band. Two charges' forms may lie at different places, and what is calculated from both then includes the energy of that move. A site that has no such form, as one that traps nothing, has no value. At 30 sites of ten such defects in three compositions, r²SCAN's search was repeated with up to twice the starts and other random shakes. Of their 55 forms, 51 kept their energy within 0.05 eV. The other four differed by 0.3 to 0.5 eV (20 to 35% of r²SCAN's mean gap), two each way, so a search can miss a lower form. In cells four times as large, relaxed again in r²SCAN at the lower cutoff and with no new search, 55 formation energies moved by 0.13 eV, and 39 levels by 0.12 (root mean squares; both about 9% of that gap). Those of charged added O, of two holes and of two trapped electrons moved by up to 0.5. One lone hole spread further there. At the same structures, 16 r²SCAN levels differed in VASP by 0.04 eV, and 47 formation energies by 0.08 (root mean squares; 3 and 6% of that gap). From each method's conduction edge, 27 two-electron levels of added O, and of N, F or Cl in an O's place, lay on average 0.60 eV higher in r²SCAN than in the RPA with G₀W₀'s edge, and 0.42 higher in HSE06 (20 and 14% of G₀W₀'s gap). DD-PBE0's and HISS's differed from the RPA's by 2 and 4% of it (root mean squares). No energy or level of this defect in an amorphous film was compared with a measurement, so those and their trends with composition are unchecked. We found no sound measured energy of a peroxide of In, Ga or Zn. In crystals, the enthalpies of making Li₂O₂, SrO₂ and BaO₂ from their metals' oxides and O₂ were compared with measured ones, at 298 K and with r²SCAN's harmonic modes. HSE06's were too high by 0.29 eV for each added O (a root mean square; 49% of their size), which misses our bar of 0.2 eV, DD-PBE0's by 49%, HISS's by 41% and r²SCAN's by 27%. HSE06's changes between metals were off by 17% of the measured changes, within our bar of 50%. In crystalline β-Ga₂O₃ a spin resonance is put down to a hole that traps itself on one O, though that is disputed. r²SCAN's search found none there, which is a miss. HSE06's direct relaxation was added after that, and so doesn't count, but traps one, with its level 0.14 eV (3% of the gap) over the valence edge. HSE06's gap of amorphous InGaZnO₄ is 21% under measured ones, and DD-PBE0's and HISS's are 8 to 9% over."], "members": [{"member": "cell 1, site 129", "r²SCAN": -1.22, "HSE06": -1.63, "DD-PBE0": -1.94, "HISS": -2.05, "HSE06, relaxed": -1.56}, {"member": "cell 2, site 122", "HSE06, relaxed": -1.84}, {"member": "cell 3, site 114", "HSE06, relaxed": -1.47}, {"member": "cell 5, site 112", "HSE06, relaxed": -1.64}, {"member": "cell 6, site 129", "r²SCAN": -0.96, "HSE06": -1.65, "DD-PBE0": -1.96, "HISS": -2.28, "HSE06, relaxed": -1.6}, {"member": "cell 7, site 145", "HSE06, relaxed": -1.49}], "agreement": {"margin": 0.05, "all methods": {"on_each_member's_sign": {"agree": 2, "disagree": 0}, "on_each_pair's_order": {"agree": 0, "disagree": 1}}, "r²SCAN against HSE06, relaxed": {"on_each_member's_sign": {"agree": 2, "disagree": 0}, "on_each_pair's_order": {"agree": 0, "disagree": 0, "too_close_to_tell": 1}, "mean_difference": 0.49, "mean_absolute_difference_as_percent_of_the_mean_size": 31.0, "mean_absolute_difference_in_changes_between_members_as_percent_of_their_mean_size": null}, "HSE06 against HSE06, relaxed": {"on_each_member's_sign": {"agree": 2, "disagree": 0}, "on_each_pair's_order": {"agree": 0, "disagree": 0, "too_close_to_tell": 1}, "mean_difference": -0.06, "mean_absolute_difference_as_percent_of_the_mean_size": 3.8, "mean_absolute_difference_in_changes_between_members_as_percent_of_their_mean_size": null}, "DD-PBE0 against HSE06, relaxed": {"on_each_member's_sign": {"agree": 2, "disagree": 0}, "on_each_pair's_order": {"agree": 0, "disagree": 0, "too_close_to_tell": 1}, "mean_difference": -0.37, "mean_absolute_difference_as_percent_of_the_mean_size": 23.4, "mean_absolute_difference_in_changes_between_members_as_percent_of_their_mean_size": null}, "HISS against HSE06, relaxed": {"on_each_member's_sign": {"agree": 2, "disagree": 0}, "on_each_pair's_order": {"agree": 0, "disagree": 0, "too_close_to_tell": 1}, "mean_difference": -0.585, "mean_absolute_difference_as_percent_of_the_mean_size": 37.0, "mean_absolute_difference_in_changes_between_members_as_percent_of_their_mean_size": null}}}, {"quantity": "the level (+2/0) over the valence edge, in eV", "methods_and_checks": ["Plane-wave PAW DFT in our DFT code, in periodic amorphous cells of about 72 metal atoms that a learned potential quenched and r²SCAN relaxed. r²SCAN found the structures, and the hybrids are single points there. DD-PBE0 has 1/ε∞ of exact exchange, and HISS is a double range-separated hybrid. Each site is an O that was chosen for having the largest share of its cell's highest filled level in r²SCAN. \"HSE06, relaxed\" is no single point, but has each structure converged again in HSE06. At each charge DFT relaxed starting structures about the site. Where a first round of those gave a form of the wanted sort, with an even number of electrons, a learned potential proposed more. The lowest form of that sort was taken, which needn't be the lowest in the cell. Where hops were searched, it then settled, step by step, into any lower minimum that it reaches with its charge kept, either over less than 0.2 eV or, if that minimum is no hop away, by a way no higher than its lowest hop. The film wasn't annealed about it. No atom comes or goes, and charge 0 is the perfect film. At +2 two O are bonded, as a peroxide. The first starts lay within about 3.5 Å of the chosen O, and were followed wherever they relaxed to. At +1 one hole is trapped, within 4.2 Å of the chosen O, and may lie on other atoms. A single hole counts as trapped if two atoms have at least 0.45 of its spin in r²SCAN, by Hirshfeld's moments. r²SCAN tends to spread a hole, and to distort the film too little about it. It may find none where a hybrid would, and the hybrids' single points may bind one too weakly. That, or a missed form, would make the correlation energy U too low. So a hole was also relaxed in HSE06 directly, with the metals pushed back from one O near the defect, and the spin set there. It began from r²SCAN's lowest minimum, or from the form with no hole, and r²SCAN's starts may include its result. In \"HSE06, relaxed\", levels and comparisons between sites take the lower of the two forms, unless that hole went over 4.2 Å away. Where it's over 0.1 eV the lower, those comparisons leave out the other methods' values that involve this charge, as a film's means always do. They leave out those values in every method where HSE06's hole didn't stay at the defect, and r²SCAN's lies over 0.2 eV above one that spread or went elsewhere. A formation energy has the Fermi level at the same method's conduction edge and has Kumagai and Oba's correction for a charge's images. A level (q/q′) is the Fermi level at which those charges' lowest forms tie. Unless they say otherwise, levels are counted from the same method's conduction edge in the perfect cell, with its atoms at rest, so a positive one is in the band. The valence edge is that cell's highest filled level, and a level under it means that the holes would rather be in the band. Two charges' forms may lie at different places, and what is calculated from both then includes the energy of that move. A site that has no such form, as one that traps nothing, has no value. At 30 sites of ten such defects in three compositions, r²SCAN's search was repeated with up to twice the starts and other random shakes. Of their 55 forms, 51 kept their energy within 0.05 eV. The other four differed by 0.3 to 0.5 eV (20 to 35% of r²SCAN's mean gap), two each way, so a search can miss a lower form. In cells four times as large, relaxed again in r²SCAN at the lower cutoff and with no new search, 55 formation energies moved by 0.13 eV, and 39 levels by 0.12 (root mean squares; both about 9% of that gap). Those of charged added O, of two holes and of two trapped electrons moved by up to 0.5. One lone hole spread further there. At the same structures, 16 r²SCAN levels differed in VASP by 0.04 eV, and 47 formation energies by 0.08 (root mean squares; 3 and 6% of that gap). From each method's conduction edge, 27 two-electron levels of added O, and of N, F or Cl in an O's place, lay on average 0.60 eV higher in r²SCAN than in the RPA with G₀W₀'s edge, and 0.42 higher in HSE06 (20 and 14% of G₀W₀'s gap). DD-PBE0's and HISS's differed from the RPA's by 2 and 4% of it (root mean squares). No energy or level of this defect in an amorphous film was compared with a measurement, so those and their trends with composition are unchecked. We found no sound measured energy of a peroxide of In, Ga or Zn. In crystals, the enthalpies of making Li₂O₂, SrO₂ and BaO₂ from their metals' oxides and O₂ were compared with measured ones, at 298 K and with r²SCAN's harmonic modes. HSE06's were too high by 0.29 eV for each added O (a root mean square; 49% of their size), which misses our bar of 0.2 eV, DD-PBE0's by 49%, HISS's by 41% and r²SCAN's by 27%. HSE06's changes between metals were off by 17% of the measured changes, within our bar of 50%. In crystalline β-Ga₂O₃ a spin resonance is put down to a hole that traps itself on one O, though that is disputed. r²SCAN's search found none there, which is a miss. HSE06's direct relaxation was added after that, and so doesn't count, but traps one, with its level 0.14 eV (3% of the gap) over the valence edge. HSE06's gap of amorphous InGaZnO₄ is 21% under measured ones, and DD-PBE0's and HISS's are 8 to 9% over."], "members": [{"member": "cell 1, site 129", "r²SCAN": 0.1, "HSE06": 1.09, "DD-PBE0": 1.46, "HISS": 1.54, "HSE06, relaxed": 1.13}, {"member": "cell 2, site 122", "r²SCAN": -0.44, "HSE06": 0.53, "DD-PBE0": 0.9, "HISS": 1.06}, {"member": "cell 3, site 114", "r²SCAN": 0.04, "HSE06": 0.96, "DD-PBE0": 1.33, "HISS": 1.48, "HSE06, relaxed": 1.01}, {"member": "cell 4, site 118", "note": "Its defect led to a lower form of the cell.", "r²SCAN": -0.34, "HSE06": 0.5, "DD-PBE0": 0.87, "HISS": 0.86, "HSE06, relaxed": 0.53}, {"member": "cell 5, site 112", "r²SCAN": -0.28, "HSE06": 0.61, "DD-PBE0": 0.98, "HISS": 0.98, "HSE06, relaxed": 0.63}, {"member": "cell 6, site 129", "r²SCAN": -0.2, "HSE06": 0.72, "DD-PBE0": 1.09, "HISS": 1.11, "HSE06, relaxed": 0.75}, {"member": "cell 7, site 145", "r²SCAN": 0.0, "HSE06": 0.98, "DD-PBE0": 1.35, "HISS": 1.46, "HSE06, relaxed": 1.04}], "agreement": {"margin": 0.05, "all methods": {"on_each_member's_sign": {"agree": 1, "disagree": 4, "too_close_to_tell": 2}, "on_each_pair's_order": {"agree": 17, "disagree": 2, "too_close_to_tell": 2}}, "HSE06 against r²SCAN": {"on_each_member's_sign": {"agree": 1, "disagree": 4, "too_close_to_tell": 2}, "on_each_pair's_order": {"agree": 19, "disagree": 0, "too_close_to_tell": 2}, "mean_difference": 0.93, "mean_absolute_difference_as_percent_of_the_mean_size": 465.0, "mean_absolute_difference_in_changes_between_members_as_percent_of_their_mean_size": 25.6}, "DD-PBE0 against r²SCAN": {"on_each_member's_sign": {"agree": 1, "disagree": 4, "too_close_to_tell": 2}, "on_each_pair's_order": {"agree": 19, "disagree": 0, "too_close_to_tell": 2}, "mean_difference": 1.3, "mean_absolute_difference_as_percent_of_the_mean_size": 650.0, "mean_absolute_difference_in_changes_between_members_as_percent_of_their_mean_size": 25.6}, "HISS against r²SCAN": {"on_each_member's_sign": {"agree": 1, "disagree": 4, "too_close_to_tell": 2}, "on_each_pair's_order": {"agree": 17, "disagree": 2, "too_close_to_tell": 2}, "mean_difference": 1.37, "mean_absolute_difference_as_percent_of_the_mean_size": 686.4, "mean_absolute_difference_in_changes_between_members_as_percent_of_their_mean_size": 53.8}, "HSE06, relaxed against r²SCAN": {"on_each_member's_sign": {"agree": 1, "disagree": 3, "too_close_to_tell": 2}, "on_each_pair's_order": {"agree": 14, "disagree": 0, "too_close_to_tell": 1}, "mean_difference": 0.962, "mean_absolute_difference_as_percent_of_the_mean_size": 601.0, "mean_absolute_difference_in_changes_between_members_as_percent_of_their_mean_size": 36.6}}}, {"quantity": "the level (+2/+1) over the valence edge, in eV", "methods_and_checks": ["Plane-wave PAW DFT in our DFT code, in periodic amorphous cells of about 72 metal atoms that a learned potential quenched and r²SCAN relaxed. r²SCAN found the structures, and the hybrids are single points there. DD-PBE0 has 1/ε∞ of exact exchange, and HISS is a double range-separated hybrid. Each site is an O that was chosen for having the largest share of its cell's highest filled level in r²SCAN. \"HSE06, relaxed\" is no single point, but has each structure converged again in HSE06. At each charge DFT relaxed starting structures about the site. Where a first round of those gave a form of the wanted sort, with an even number of electrons, a learned potential proposed more. The lowest form of that sort was taken, which needn't be the lowest in the cell. Where hops were searched, it then settled, step by step, into any lower minimum that it reaches with its charge kept, either over less than 0.2 eV or, if that minimum is no hop away, by a way no higher than its lowest hop. The film wasn't annealed about it. No atom comes or goes, and charge 0 is the perfect film. At +2 two O are bonded, as a peroxide. The first starts lay within about 3.5 Å of the chosen O, and were followed wherever they relaxed to. At +1 one hole is trapped, within 4.2 Å of the chosen O, and may lie on other atoms. A single hole counts as trapped if two atoms have at least 0.45 of its spin in r²SCAN, by Hirshfeld's moments. r²SCAN tends to spread a hole, and to distort the film too little about it. It may find none where a hybrid would, and the hybrids' single points may bind one too weakly. That, or a missed form, would make the correlation energy U too low. So a hole was also relaxed in HSE06 directly, with the metals pushed back from one O near the defect, and the spin set there. It began from r²SCAN's lowest minimum, or from the form with no hole, and r²SCAN's starts may include its result. In \"HSE06, relaxed\", levels and comparisons between sites take the lower of the two forms, unless that hole went over 4.2 Å away. Where it's over 0.1 eV the lower, those comparisons leave out the other methods' values that involve this charge, as a film's means always do. They leave out those values in every method where HSE06's hole didn't stay at the defect, and r²SCAN's lies over 0.2 eV above one that spread or went elsewhere. A formation energy has the Fermi level at the same method's conduction edge and has Kumagai and Oba's correction for a charge's images. A level (q/q′) is the Fermi level at which those charges' lowest forms tie. Unless they say otherwise, levels are counted from the same method's conduction edge in the perfect cell, with its atoms at rest, so a positive one is in the band. The valence edge is that cell's highest filled level, and a level under it means that the holes would rather be in the band. Two charges' forms may lie at different places, and what is calculated from both then includes the energy of that move. A site that has no such form, as one that traps nothing, has no value. At 30 sites of ten such defects in three compositions, r²SCAN's search was repeated with up to twice the starts and other random shakes. Of their 55 forms, 51 kept their energy within 0.05 eV. The other four differed by 0.3 to 0.5 eV (20 to 35% of r²SCAN's mean gap), two each way, so a search can miss a lower form. In cells four times as large, relaxed again in r²SCAN at the lower cutoff and with no new search, 55 formation energies moved by 0.13 eV, and 39 levels by 0.12 (root mean squares; both about 9% of that gap). Those of charged added O, of two holes and of two trapped electrons moved by up to 0.5. One lone hole spread further there. At the same structures, 16 r²SCAN levels differed in VASP by 0.04 eV, and 47 formation energies by 0.08 (root mean squares; 3 and 6% of that gap). From each method's conduction edge, 27 two-electron levels of added O, and of N, F or Cl in an O's place, lay on average 0.60 eV higher in r²SCAN than in the RPA with G₀W₀'s edge, and 0.42 higher in HSE06 (20 and 14% of G₀W₀'s gap). DD-PBE0's and HISS's differed from the RPA's by 2 and 4% of it (root mean squares). No energy or level of this defect in an amorphous film was compared with a measurement, so those and their trends with composition are unchecked. We found no sound measured energy of a peroxide of In, Ga or Zn. In crystals, the enthalpies of making Li₂O₂, SrO₂ and BaO₂ from their metals' oxides and O₂ were compared with measured ones, at 298 K and with r²SCAN's harmonic modes. HSE06's were too high by 0.29 eV for each added O (a root mean square; 49% of their size), which misses our bar of 0.2 eV, DD-PBE0's by 49%, HISS's by 41% and r²SCAN's by 27%. HSE06's changes between metals were off by 17% of the measured changes, within our bar of 50%. In crystalline β-Ga₂O₃ a spin resonance is put down to a hole that traps itself on one O, though that is disputed. r²SCAN's search found none there, which is a miss. HSE06's direct relaxation was added after that, and so doesn't count, but traps one, with its level 0.14 eV (3% of the gap) over the valence edge. HSE06's gap of amorphous InGaZnO₄ is 21% under measured ones, and DD-PBE0's and HISS's are 8 to 9% over."], "members": [{"member": "cell 1, site 129", "r²SCAN": 0.42, "HSE06": 1.72, "DD-PBE0": 2.09, "HISS": 2.15, "HSE06, relaxed": 1.65}, {"member": "cell 3, site 114", "note": "Its charges' forms lie 4.0 Å apart.", "HSE06, relaxed": 1.55}, {"member": "cell 5, site 112", "note": "Its charges' forms lie 3.3 Å apart.", "HSE06, relaxed": 0.78}, {"member": "cell 6, site 129", "note": "Its charges' forms lie 2.9 Å apart.", "r²SCAN": -0.3, "HSE06": 1.14, "DD-PBE0": 1.53, "HISS": 1.68, "HSE06, relaxed": 1.08}, {"member": "cell 7, site 145", "HSE06, relaxed": 1.62}], "agreement": {"margin": 0.05, "all methods": {"on_each_member's_sign": {"agree": 1, "disagree": 1}, "on_each_pair's_order": {"agree": 1, "disagree": 0}}, "r²SCAN against HSE06, relaxed": {"on_each_member's_sign": {"agree": 1, "disagree": 1}, "on_each_pair's_order": {"agree": 1, "disagree": 0}, "mean_difference": -1.31, "mean_absolute_difference_as_percent_of_the_mean_size": 95.6, "mean_absolute_difference_in_changes_between_members_as_percent_of_their_mean_size": 26.3}, "HSE06 against HSE06, relaxed": {"on_each_member's_sign": {"agree": 2, "disagree": 0}, "on_each_pair's_order": {"agree": 1, "disagree": 0}, "mean_difference": 0.065, "mean_absolute_difference_as_percent_of_the_mean_size": 4.8, "mean_absolute_difference_in_changes_between_members_as_percent_of_their_mean_size": 1.8}, "DD-PBE0 against HSE06, relaxed": {"on_each_member's_sign": {"agree": 2, "disagree": 0}, "on_each_pair's_order": {"agree": 1, "disagree": 0}, "mean_difference": 0.445, "mean_absolute_difference_as_percent_of_the_mean_size": 32.6, "mean_absolute_difference_in_changes_between_members_as_percent_of_their_mean_size": 1.8}, "HISS against HSE06, relaxed": {"on_each_member's_sign": {"agree": 2, "disagree": 0}, "on_each_pair's_order": {"agree": 1, "disagree": 0}, "mean_difference": 0.55, "mean_absolute_difference_as_percent_of_the_mean_size": 40.3, "mean_absolute_difference_in_changes_between_members_as_percent_of_their_mean_size": 17.5}}}, {"quantity": "the level (+1/0) over the valence edge, in eV", "methods_and_checks": ["Plane-wave PAW DFT in our DFT code, in periodic amorphous cells of about 72 metal atoms that a learned potential quenched and r²SCAN relaxed. r²SCAN found the structures, and the hybrids are single points there. DD-PBE0 has 1/ε∞ of exact exchange, and HISS is a double range-separated hybrid. Each site is an O that was chosen for having the largest share of its cell's highest filled level in r²SCAN. \"HSE06, relaxed\" is no single point, but has each structure converged again in HSE06. At each charge DFT relaxed starting structures about the site. Where a first round of those gave a form of the wanted sort, with an even number of electrons, a learned potential proposed more. The lowest form of that sort was taken, which needn't be the lowest in the cell. Where hops were searched, it then settled, step by step, into any lower minimum that it reaches with its charge kept, either over less than 0.2 eV or, if that minimum is no hop away, by a way no higher than its lowest hop. The film wasn't annealed about it. No atom comes or goes, and charge 0 is the perfect film. At +2 two O are bonded, as a peroxide. The first starts lay within about 3.5 Å of the chosen O, and were followed wherever they relaxed to. At +1 one hole is trapped, within 4.2 Å of the chosen O, and may lie on other atoms. A single hole counts as trapped if two atoms have at least 0.45 of its spin in r²SCAN, by Hirshfeld's moments. r²SCAN tends to spread a hole, and to distort the film too little about it. It may find none where a hybrid would, and the hybrids' single points may bind one too weakly. That, or a missed form, would make the correlation energy U too low. So a hole was also relaxed in HSE06 directly, with the metals pushed back from one O near the defect, and the spin set there. It began from r²SCAN's lowest minimum, or from the form with no hole, and r²SCAN's starts may include its result. In \"HSE06, relaxed\", levels and comparisons between sites take the lower of the two forms, unless that hole went over 4.2 Å away. Where it's over 0.1 eV the lower, those comparisons leave out the other methods' values that involve this charge, as a film's means always do. They leave out those values in every method where HSE06's hole didn't stay at the defect, and r²SCAN's lies over 0.2 eV above one that spread or went elsewhere. A formation energy has the Fermi level at the same method's conduction edge and has Kumagai and Oba's correction for a charge's images. A level (q/q′) is the Fermi level at which those charges' lowest forms tie. Unless they say otherwise, levels are counted from the same method's conduction edge in the perfect cell, with its atoms at rest, so a positive one is in the band. The valence edge is that cell's highest filled level, and a level under it means that the holes would rather be in the band. Two charges' forms may lie at different places, and what is calculated from both then includes the energy of that move. A site that has no such form, as one that traps nothing, has no value. At 30 sites of ten such defects in three compositions, r²SCAN's search was repeated with up to twice the starts and other random shakes. Of their 55 forms, 51 kept their energy within 0.05 eV. The other four differed by 0.3 to 0.5 eV (20 to 35% of r²SCAN's mean gap), two each way, so a search can miss a lower form. In cells four times as large, relaxed again in r²SCAN at the lower cutoff and with no new search, 55 formation energies moved by 0.13 eV, and 39 levels by 0.12 (root mean squares; both about 9% of that gap). Those of charged added O, of two holes and of two trapped electrons moved by up to 0.5. One lone hole spread further there. At the same structures, 16 r²SCAN levels differed in VASP by 0.04 eV, and 47 formation energies by 0.08 (root mean squares; 3 and 6% of that gap). From each method's conduction edge, 27 two-electron levels of added O, and of N, F or Cl in an O's place, lay on average 0.60 eV higher in r²SCAN than in the RPA with G₀W₀'s edge, and 0.42 higher in HSE06 (20 and 14% of G₀W₀'s gap). DD-PBE0's and HISS's differed from the RPA's by 2 and 4% of it (root mean squares). No energy or level of this defect in an amorphous film was compared with a measurement, so those and their trends with composition are unchecked. We found no sound measured energy of a peroxide of In, Ga or Zn. In crystals, the enthalpies of making Li₂O₂, SrO₂ and BaO₂ from their metals' oxides and O₂ were compared with measured ones, at 298 K and with r²SCAN's harmonic modes. HSE06's were too high by 0.29 eV for each added O (a root mean square; 49% of their size), which misses our bar of 0.2 eV, DD-PBE0's by 49%, HISS's by 41% and r²SCAN's by 27%. HSE06's changes between metals were off by 17% of the measured changes, within our bar of 50%. In crystalline β-Ga₂O₃ a spin resonance is put down to a hole that traps itself on one O, though that is disputed. r²SCAN's search found none there, which is a miss. HSE06's direct relaxation was added after that, and so doesn't count, but traps one, with its level 0.14 eV (3% of the gap) over the valence edge. HSE06's gap of amorphous InGaZnO₄ is 21% under measured ones, and DD-PBE0's and HISS's are 8 to 9% over."], "members": [{"member": "cell 1, site 129", "r²SCAN": -0.22, "HSE06": 0.46, "DD-PBE0": 0.82, "HISS": 0.92, "HSE06, relaxed": 0.61}, {"member": "cell 2, site 122", "HSE06, relaxed": 0.2}, {"member": "cell 3, site 114", "HSE06, relaxed": 0.47}, {"member": "cell 5, site 112", "HSE06, relaxed": 0.48}, {"member": "cell 6, site 129", "r²SCAN": -0.09, "HSE06": 0.29, "DD-PBE0": 0.65, "HISS": 0.55, "HSE06, relaxed": 0.42}, {"member": "cell 7, site 145", "HSE06, relaxed": 0.47}], "agreement": {"margin": 0.05, "all methods": {"on_each_member's_sign": {"agree": 0, "disagree": 2}, "on_each_pair's_order": {"agree": 0, "disagree": 1}}, "r²SCAN against HSE06, relaxed": {"on_each_member's_sign": {"agree": 0, "disagree": 2}, "on_each_pair's_order": {"agree": 0, "disagree": 1}, "mean_difference": -0.67, "mean_absolute_difference_as_percent_of_the_mean_size": 130.1, "mean_absolute_difference_in_changes_between_members_as_percent_of_their_mean_size": 168.4}, "HSE06 against HSE06, relaxed": {"on_each_member's_sign": {"agree": 2, "disagree": 0}, "on_each_pair's_order": {"agree": 1, "disagree": 0}, "mean_difference": -0.14, "mean_absolute_difference_as_percent_of_the_mean_size": 27.2, "mean_absolute_difference_in_changes_between_members_as_percent_of_their_mean_size": 10.5}, "DD-PBE0 against HSE06, relaxed": {"on_each_member's_sign": {"agree": 2, "disagree": 0}, "on_each_pair's_order": {"agree": 1, "disagree": 0}, "mean_difference": 0.22, "mean_absolute_difference_as_percent_of_the_mean_size": 42.7, "mean_absolute_difference_in_changes_between_members_as_percent_of_their_mean_size": 10.5}, "HISS against HSE06, relaxed": {"on_each_member's_sign": {"agree": 2, "disagree": 0}, "on_each_pair's_order": {"agree": 1, "disagree": 0}, "mean_difference": 0.22, "mean_absolute_difference_as_percent_of_the_mean_size": 42.7, "mean_absolute_difference_in_changes_between_members_as_percent_of_their_mean_size": 94.7}}}, {"quantity": "the correlation energy U, which is the second electron's level less the first's, in eV", "methods_and_checks": ["Plane-wave PAW DFT in our DFT code, in periodic amorphous cells of about 72 metal atoms that a learned potential quenched and r²SCAN relaxed. r²SCAN found the structures, and the hybrids are single points there. DD-PBE0 has 1/ε∞ of exact exchange, and HISS is a double range-separated hybrid. Each site is an O that was chosen for having the largest share of its cell's highest filled level in r²SCAN. \"HSE06, relaxed\" is no single point, but has each structure converged again in HSE06. At each charge DFT relaxed starting structures about the site. Where a first round of those gave a form of the wanted sort, with an even number of electrons, a learned potential proposed more. The lowest form of that sort was taken, which needn't be the lowest in the cell. Where hops were searched, it then settled, step by step, into any lower minimum that it reaches with its charge kept, either over less than 0.2 eV or, if that minimum is no hop away, by a way no higher than its lowest hop. The film wasn't annealed about it. No atom comes or goes, and charge 0 is the perfect film. At +2 two O are bonded, as a peroxide. The first starts lay within about 3.5 Å of the chosen O, and were followed wherever they relaxed to. At +1 one hole is trapped, within 4.2 Å of the chosen O, and may lie on other atoms. A single hole counts as trapped if two atoms have at least 0.45 of its spin in r²SCAN, by Hirshfeld's moments. r²SCAN tends to spread a hole, and to distort the film too little about it. It may find none where a hybrid would, and the hybrids' single points may bind one too weakly. That, or a missed form, would make the correlation energy U too low. So a hole was also relaxed in HSE06 directly, with the metals pushed back from one O near the defect, and the spin set there. It began from r²SCAN's lowest minimum, or from the form with no hole, and r²SCAN's starts may include its result. In \"HSE06, relaxed\", levels and comparisons between sites take the lower of the two forms, unless that hole went over 4.2 Å away. Where it's over 0.1 eV the lower, those comparisons leave out the other methods' values that involve this charge, as a film's means always do. They leave out those values in every method where HSE06's hole didn't stay at the defect, and r²SCAN's lies over 0.2 eV above one that spread or went elsewhere. A formation energy has the Fermi level at the same method's conduction edge and has Kumagai and Oba's correction for a charge's images. A level (q/q′) is the Fermi level at which those charges' lowest forms tie. Unless they say otherwise, levels are counted from the same method's conduction edge in the perfect cell, with its atoms at rest, so a positive one is in the band. The valence edge is that cell's highest filled level, and a level under it means that the holes would rather be in the band. Two charges' forms may lie at different places, and what is calculated from both then includes the energy of that move. A site that has no such form, as one that traps nothing, has no value. At 30 sites of ten such defects in three compositions, r²SCAN's search was repeated with up to twice the starts and other random shakes. Of their 55 forms, 51 kept their energy within 0.05 eV. The other four differed by 0.3 to 0.5 eV (20 to 35% of r²SCAN's mean gap), two each way, so a search can miss a lower form. In cells four times as large, relaxed again in r²SCAN at the lower cutoff and with no new search, 55 formation energies moved by 0.13 eV, and 39 levels by 0.12 (root mean squares; both about 9% of that gap). Those of charged added O, of two holes and of two trapped electrons moved by up to 0.5. One lone hole spread further there. At the same structures, 16 r²SCAN levels differed in VASP by 0.04 eV, and 47 formation energies by 0.08 (root mean squares; 3 and 6% of that gap). From each method's conduction edge, 27 two-electron levels of added O, and of N, F or Cl in an O's place, lay on average 0.60 eV higher in r²SCAN than in the RPA with G₀W₀'s edge, and 0.42 higher in HSE06 (20 and 14% of G₀W₀'s gap). DD-PBE0's and HISS's differed from the RPA's by 2 and 4% of it (root mean squares). No energy or level of this defect in an amorphous film was compared with a measurement, so those and their trends with composition are unchecked. We found no sound measured energy of a peroxide of In, Ga or Zn. In crystals, the enthalpies of making Li₂O₂, SrO₂ and BaO₂ from their metals' oxides and O₂ were compared with measured ones, at 298 K and with r²SCAN's harmonic modes. HSE06's were too high by 0.29 eV for each added O (a root mean square; 49% of their size), which misses our bar of 0.2 eV, DD-PBE0's by 49%, HISS's by 41% and r²SCAN's by 27%. HSE06's changes between metals were off by 17% of the measured changes, within our bar of 50%. In crystalline β-Ga₂O₃ a spin resonance is put down to a hole that traps itself on one O, though that is disputed. r²SCAN's search found none there, which is a miss. HSE06's direct relaxation was added after that, and so doesn't count, but traps one, with its level 0.14 eV (3% of the gap) over the valence edge. HSE06's gap of amorphous InGaZnO₄ is 21% under measured ones, and DD-PBE0's and HISS's are 8 to 9% over."], "members": [{"member": "cell 1, site 129", "r²SCAN": -0.64, "HSE06": -1.26, "DD-PBE0": -1.26, "HISS": -1.23, "HSE06, relaxed": -1.03}, {"member": "cell 3, site 114", "note": "Its charges' forms lie 4.0 Å apart.", "HSE06, relaxed": -1.08}, {"member": "cell 5, site 112", "note": "Its charges' forms lie 3.3 Å apart.", "HSE06, relaxed": -0.29}, {"member": "cell 6, site 129", "note": "Its charges' forms lie 2.9 Å apart.", "r²SCAN": 0.21, "HSE06": -0.84, "DD-PBE0": -0.88, "HISS": -1.13, "HSE06, relaxed": -0.67}, {"member": "cell 7, site 145", "HSE06, relaxed": -1.15}], "agreement": {"margin": 0.05, "all methods": {"on_each_member's_sign": {"agree": 1, "disagree": 1}, "on_each_pair's_order": {"agree": 1, "disagree": 0}}, "r²SCAN against HSE06, relaxed": {"on_each_member's_sign": {"agree": 1, "disagree": 1}, "on_each_pair's_order": {"agree": 1, "disagree": 0}, "mean_difference": 0.635, "mean_absolute_difference_as_percent_of_the_mean_size": 74.7, "mean_absolute_difference_in_changes_between_members_as_percent_of_their_mean_size": 136.1}, "HSE06 against HSE06, relaxed": {"on_each_member's_sign": {"agree": 2, "disagree": 0}, "on_each_pair's_order": {"agree": 1, "disagree": 0}, "mean_difference": -0.2, "mean_absolute_difference_as_percent_of_the_mean_size": 23.5, "mean_absolute_difference_in_changes_between_members_as_percent_of_their_mean_size": 16.7}, "DD-PBE0 against HSE06, relaxed": {"on_each_member's_sign": {"agree": 2, "disagree": 0}, "on_each_pair's_order": {"agree": 1, "disagree": 0}, "mean_difference": -0.22, "mean_absolute_difference_as_percent_of_the_mean_size": 25.9, "mean_absolute_difference_in_changes_between_members_as_percent_of_their_mean_size": 5.6}, "HISS against HSE06, relaxed": {"on_each_member's_sign": {"agree": 2, "disagree": 0}, "on_each_pair's_order": {"agree": 1, "disagree": 0}, "mean_difference": -0.33, "mean_absolute_difference_as_percent_of_the_mean_size": 38.8, "mean_absolute_difference_in_changes_between_members_as_percent_of_their_mean_size": 72.2}}}, {"quantity": "the formation energy at charge +2, in eV", "methods_and_checks": ["Plane-wave PAW DFT in our DFT code, in periodic amorphous cells of about 72 metal atoms that a learned potential quenched and r²SCAN relaxed. r²SCAN found the structures, and the hybrids are single points there. DD-PBE0 has 1/ε∞ of exact exchange, and HISS is a double range-separated hybrid. Each site is an O that was chosen for having the largest share of its cell's highest filled level in r²SCAN. \"HSE06, relaxed\" is no single point, but has each structure converged again in HSE06. At each charge DFT relaxed starting structures about the site. Where a first round of those gave a form of the wanted sort, with an even number of electrons, a learned potential proposed more. The lowest form of that sort was taken, which needn't be the lowest in the cell. Where hops were searched, it then settled, step by step, into any lower minimum that it reaches with its charge kept, either over less than 0.2 eV or, if that minimum is no hop away, by a way no higher than its lowest hop. The film wasn't annealed about it. No atom comes or goes, and charge 0 is the perfect film. At +2 two O are bonded, as a peroxide. The first starts lay within about 3.5 Å of the chosen O, and were followed wherever they relaxed to. At +1 one hole is trapped, within 4.2 Å of the chosen O, and may lie on other atoms. A single hole counts as trapped if two atoms have at least 0.45 of its spin in r²SCAN, by Hirshfeld's moments. r²SCAN tends to spread a hole, and to distort the film too little about it. It may find none where a hybrid would, and the hybrids' single points may bind one too weakly. That, or a missed form, would make the correlation energy U too low. So a hole was also relaxed in HSE06 directly, with the metals pushed back from one O near the defect, and the spin set there. It began from r²SCAN's lowest minimum, or from the form with no hole, and r²SCAN's starts may include its result. In \"HSE06, relaxed\", levels and comparisons between sites take the lower of the two forms, unless that hole went over 4.2 Å away. Where it's over 0.1 eV the lower, those comparisons leave out the other methods' values that involve this charge, as a film's means always do. They leave out those values in every method where HSE06's hole didn't stay at the defect, and r²SCAN's lies over 0.2 eV above one that spread or went elsewhere. A formation energy has the Fermi level at the same method's conduction edge and has Kumagai and Oba's correction for a charge's images. A level (q/q′) is the Fermi level at which those charges' lowest forms tie. Unless they say otherwise, levels are counted from the same method's conduction edge in the perfect cell, with its atoms at rest, so a positive one is in the band. The valence edge is that cell's highest filled level, and a level under it means that the holes would rather be in the band. Two charges' forms may lie at different places, and what is calculated from both then includes the energy of that move. A site that has no such form, as one that traps nothing, has no value. At 30 sites of ten such defects in three compositions, r²SCAN's search was repeated with up to twice the starts and other random shakes. Of their 55 forms, 51 kept their energy within 0.05 eV. The other four differed by 0.3 to 0.5 eV (20 to 35% of r²SCAN's mean gap), two each way, so a search can miss a lower form. In cells four times as large, relaxed again in r²SCAN at the lower cutoff and with no new search, 55 formation energies moved by 0.13 eV, and 39 levels by 0.12 (root mean squares; both about 9% of that gap). Those of charged added O, of two holes and of two trapped electrons moved by up to 0.5. One lone hole spread further there. At the same structures, 16 r²SCAN levels differed in VASP by 0.04 eV, and 47 formation energies by 0.08 (root mean squares; 3 and 6% of that gap). From each method's conduction edge, 27 two-electron levels of added O, and of N, F or Cl in an O's place, lay on average 0.60 eV higher in r²SCAN than in the RPA with G₀W₀'s edge, and 0.42 higher in HSE06 (20 and 14% of G₀W₀'s gap). DD-PBE0's and HISS's differed from the RPA's by 2 and 4% of it (root mean squares). No energy or level of this defect in an amorphous film was compared with a measurement, so those and their trends with composition are unchecked. We found no sound measured energy of a peroxide of In, Ga or Zn. In crystals, the enthalpies of making Li₂O₂, SrO₂ and BaO₂ from their metals' oxides and O₂ were compared with measured ones, at 298 K and with r²SCAN's harmonic modes. HSE06's were too high by 0.29 eV for each added O (a root mean square; 49% of their size), which misses our bar of 0.2 eV, DD-PBE0's by 49%, HISS's by 41% and r²SCAN's by 27%. HSE06's changes between metals were off by 17% of the measured changes, within our bar of 50%. In crystalline β-Ga₂O₃ a spin resonance is put down to a hole that traps itself on one O, though that is disputed. r²SCAN's search found none there, which is a miss. HSE06's direct relaxation was added after that, and so doesn't count, but traps one, with its level 0.14 eV (3% of the gap) over the valence edge. HSE06's gap of amorphous InGaZnO₄ is 21% under measured ones, and DD-PBE0's and HISS's are 8 to 9% over."], "members": [{"member": "cell 1, site 129", "r²SCAN": 1.8, "HSE06": 2.01, "DD-PBE0": 2.61, "HISS": 2.87, "HSE06, relaxed": 2.08}, {"member": "cell 2, site 122", "r²SCAN": 2.67, "HSE06": 2.94, "DD-PBE0": 3.53, "HISS": 3.65}, {"member": "cell 3, site 114", "r²SCAN": 1.59, "HSE06": 1.82, "DD-PBE0": 2.41, "HISS": 2.56, "HSE06, relaxed": 1.86}, {"member": "cell 4, site 118", "note": "Its defect led to a lower form of the cell.", "r²SCAN": 2.46, "HSE06": 2.84, "DD-PBE0": 3.43, "HISS": 3.9, "HSE06, relaxed": 2.88}, {"member": "cell 5, site 112", "r²SCAN": 2.54, "HSE06": 2.92, "DD-PBE0": 3.52, "HISS": 3.94, "HSE06, relaxed": 2.98}, {"member": "cell 6, site 129", "r²SCAN": 2.14, "HSE06": 2.46, "DD-PBE0": 3.05, "HISS": 3.44, "HSE06, relaxed": 2.53}, {"member": "cell 7, site 145", "r²SCAN": 1.58, "HSE06": 1.81, "DD-PBE0": 2.41, "HISS": 2.59, "HSE06, relaxed": 1.82}], "agreement": {"margin": 0.05, "all methods": {"on_each_member's_sign": {"agree": 7, "disagree": 0}, "on_each_pair's_order": {"agree": 17, "disagree": 2, "too_close_to_tell": 2}}, "HSE06 against r²SCAN": {"on_each_member's_sign": {"agree": 7, "disagree": 0}, "on_each_pair's_order": {"agree": 19, "disagree": 0, "too_close_to_tell": 2}, "mean_difference": 0.289, "mean_absolute_difference_as_percent_of_the_mean_size": 13.7, "mean_absolute_difference_in_changes_between_members_as_percent_of_their_mean_size": 15.4}, "DD-PBE0 against r²SCAN": {"on_each_member's_sign": {"agree": 7, "disagree": 0}, "on_each_pair's_order": {"agree": 19, "disagree": 0, "too_close_to_tell": 2}, "mean_difference": 0.883, "mean_absolute_difference_as_percent_of_the_mean_size": 41.8, "mean_absolute_difference_in_changes_between_members_as_percent_of_their_mean_size": 15.3}, "HISS against r²SCAN": {"on_each_member's_sign": {"agree": 7, "disagree": 0}, "on_each_pair's_order": {"agree": 17, "disagree": 2, "too_close_to_tell": 2}, "mean_difference": 1.17, "mean_absolute_difference_as_percent_of_the_mean_size": 55.3, "mean_absolute_difference_in_changes_between_members_as_percent_of_their_mean_size": 43.6}, "HSE06, relaxed against r²SCAN": {"on_each_member's_sign": {"agree": 6, "disagree": 0}, "on_each_pair's_order": {"agree": 14, "disagree": 0, "too_close_to_tell": 1}, "mean_difference": 0.34, "mean_absolute_difference_as_percent_of_the_mean_size": 16.8, "mean_absolute_difference_in_changes_between_members_as_percent_of_their_mean_size": 20.1}}}, {"quantity": "the formation energy at charge +1, in eV", "methods_and_checks": ["Plane-wave PAW DFT in our DFT code, in periodic amorphous cells of about 72 metal atoms that a learned potential quenched and r²SCAN relaxed. r²SCAN found the structures, and the hybrids are single points there. DD-PBE0 has 1/ε∞ of exact exchange, and HISS is a double range-separated hybrid. Each site is an O that was chosen for having the largest share of its cell's highest filled level in r²SCAN. \"HSE06, relaxed\" is no single point, but has each structure converged again in HSE06. At each charge DFT relaxed starting structures about the site. Where a first round of those gave a form of the wanted sort, with an even number of electrons, a learned potential proposed more. The lowest form of that sort was taken, which needn't be the lowest in the cell. Where hops were searched, it then settled, step by step, into any lower minimum that it reaches with its charge kept, either over less than 0.2 eV or, if that minimum is no hop away, by a way no higher than its lowest hop. The film wasn't annealed about it. No atom comes or goes, and charge 0 is the perfect film. At +2 two O are bonded, as a peroxide. The first starts lay within about 3.5 Å of the chosen O, and were followed wherever they relaxed to. At +1 one hole is trapped, within 4.2 Å of the chosen O, and may lie on other atoms. A single hole counts as trapped if two atoms have at least 0.45 of its spin in r²SCAN, by Hirshfeld's moments. r²SCAN tends to spread a hole, and to distort the film too little about it. It may find none where a hybrid would, and the hybrids' single points may bind one too weakly. That, or a missed form, would make the correlation energy U too low. So a hole was also relaxed in HSE06 directly, with the metals pushed back from one O near the defect, and the spin set there. It began from r²SCAN's lowest minimum, or from the form with no hole, and r²SCAN's starts may include its result. In \"HSE06, relaxed\", levels and comparisons between sites take the lower of the two forms, unless that hole went over 4.2 Å away. Where it's over 0.1 eV the lower, those comparisons leave out the other methods' values that involve this charge, as a film's means always do. They leave out those values in every method where HSE06's hole didn't stay at the defect, and r²SCAN's lies over 0.2 eV above one that spread or went elsewhere. A formation energy has the Fermi level at the same method's conduction edge and has Kumagai and Oba's correction for a charge's images. A level (q/q′) is the Fermi level at which those charges' lowest forms tie. Unless they say otherwise, levels are counted from the same method's conduction edge in the perfect cell, with its atoms at rest, so a positive one is in the band. The valence edge is that cell's highest filled level, and a level under it means that the holes would rather be in the band. Two charges' forms may lie at different places, and what is calculated from both then includes the energy of that move. A site that has no such form, as one that traps nothing, has no value. At 30 sites of ten such defects in three compositions, r²SCAN's search was repeated with up to twice the starts and other random shakes. Of their 55 forms, 51 kept their energy within 0.05 eV. The other four differed by 0.3 to 0.5 eV (20 to 35% of r²SCAN's mean gap), two each way, so a search can miss a lower form. In cells four times as large, relaxed again in r²SCAN at the lower cutoff and with no new search, 55 formation energies moved by 0.13 eV, and 39 levels by 0.12 (root mean squares; both about 9% of that gap). Those of charged added O, of two holes and of two trapped electrons moved by up to 0.5. One lone hole spread further there. At the same structures, 16 r²SCAN levels differed in VASP by 0.04 eV, and 47 formation energies by 0.08 (root mean squares; 3 and 6% of that gap). From each method's conduction edge, 27 two-electron levels of added O, and of N, F or Cl in an O's place, lay on average 0.60 eV higher in r²SCAN than in the RPA with G₀W₀'s edge, and 0.42 higher in HSE06 (20 and 14% of G₀W₀'s gap). DD-PBE0's and HISS's differed from the RPA's by 2 and 4% of it (root mean squares). No energy or level of this defect in an amorphous film was compared with a measurement, so those and their trends with composition are unchecked. We found no sound measured energy of a peroxide of In, Ga or Zn. In crystals, the enthalpies of making Li₂O₂, SrO₂ and BaO₂ from their metals' oxides and O₂ were compared with measured ones, at 298 K and with r²SCAN's harmonic modes. HSE06's were too high by 0.29 eV for each added O (a root mean square; 49% of their size), which misses our bar of 0.2 eV, DD-PBE0's by 49%, HISS's by 41% and r²SCAN's by 27%. HSE06's changes between metals were off by 17% of the measured changes, within our bar of 50%. In crystalline β-Ga₂O₃ a spin resonance is put down to a hole that traps itself on one O, though that is disputed. r²SCAN's search found none there, which is a miss. HSE06's direct relaxation was added after that, and so doesn't count, but traps one, with its level 0.14 eV (3% of the gap) over the valence edge. HSE06's gap of amorphous InGaZnO₄ is 21% under measured ones, and DD-PBE0's and HISS's are 8 to 9% over."], "members": [{"member": "cell 1, site 129", "r²SCAN": 1.22, "HSE06": 1.63, "DD-PBE0": 1.94, "HISS": 2.05, "HSE06, relaxed": 1.56}, {"member": "cell 2, site 122", "HSE06, relaxed": 1.84}, {"member": "cell 3, site 114", "HSE06, relaxed": 1.47}, {"member": "cell 5, site 112", "HSE06, relaxed": 1.64}, {"member": "cell 6, site 129", "r²SCAN": 0.96, "HSE06": 1.65, "DD-PBE0": 1.96, "HISS": 2.28, "HSE06, relaxed": 1.6}, {"member": "cell 7, site 145", "HSE06, relaxed": 1.49}], "agreement": {"margin": 0.05, "all methods": {"on_each_member's_sign": {"agree": 2, "disagree": 0}, "on_each_pair's_order": {"agree": 0, "disagree": 1}}, "r²SCAN against HSE06, relaxed": {"on_each_member's_sign": {"agree": 2, "disagree": 0}, "on_each_pair's_order": {"agree": 0, "disagree": 0, "too_close_to_tell": 1}, "mean_difference": -0.49, "mean_absolute_difference_as_percent_of_the_mean_size": 31.0, "mean_absolute_difference_in_changes_between_members_as_percent_of_their_mean_size": null}, "HSE06 against HSE06, relaxed": {"on_each_member's_sign": {"agree": 2, "disagree": 0}, "on_each_pair's_order": {"agree": 0, "disagree": 0, "too_close_to_tell": 1}, "mean_difference": 0.06, "mean_absolute_difference_as_percent_of_the_mean_size": 3.8, "mean_absolute_difference_in_changes_between_members_as_percent_of_their_mean_size": null}, "DD-PBE0 against HSE06, relaxed": {"on_each_member's_sign": {"agree": 2, "disagree": 0}, "on_each_pair's_order": {"agree": 0, "disagree": 0, "too_close_to_tell": 1}, "mean_difference": 0.37, "mean_absolute_difference_as_percent_of_the_mean_size": 23.4, "mean_absolute_difference_in_changes_between_members_as_percent_of_their_mean_size": null}, "HISS against HSE06, relaxed": {"on_each_member's_sign": {"agree": 2, "disagree": 0}, "on_each_pair's_order": {"agree": 0, "disagree": 0, "too_close_to_tell": 1}, "mean_difference": 0.585, "mean_absolute_difference_as_percent_of_the_mean_size": 37.0, "mean_absolute_difference_in_changes_between_members_as_percent_of_their_mean_size": null}}}]}